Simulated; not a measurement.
{"property": "formation energy and charge levels of a defect in a 2D semiconductor or insulator", "host": "monolayer MoTe₂ (2H)", "formula": "MoTe2", "defect": "an interstitial of P inside the layer", "symbol": "P_i", "series": ["Interstitials in monolayer MoTe₂, with what is put in changing", "Monolayers with P as an interstitial, with the host changing"], "method": "Plane-wave PAW DFT in our DFT code, on a free-standing monolayer that repeats only in its plane, with no symmetry and no vibrations. r²SCAN+rVV10 made 95 rough relaxations in a cell of 36 sites at one k-point, from different sites, remade bonds, random moves and net spins, and from the lowest neutral shapes among 120 relaxations in a learned potential. The search had no starts from the learned potential PET-MAD. In 3,051 other cases its starts gave a neutral form over 0.1 eV (4% of a typical gap) below the other first starts' in 1.0%, and such a form of another defect in 2.4%. That test covered only neutral states. r²SCAN+rVV10 relaxed the lowest few at each charge in the main cell of 108 sites at Γ, and HSE06, which has no dispersion here, relaxed the lowest few of those, and each charge's shape at the next. r²SCAN+rVV10 also tried HSE06's lowest. rev-vdW-DF2 relaxed only r²SCAN+rVV10's lowest, or failing that HSE06's. Each of these three functionals has its own lattice, which is held. Forces were brought under 0.025 eV/Å. The charges from −2 to +2 were tried. The screened hybrid is a single point on HSE06's structure. It is r²SCAN with a share of exact exchange that follows the sheet's calculated screening, from 5% at short range to 100% at long range. Spin–orbit coupling is only in the values that name it, which are single points with any moment along the normal. Each listed charge's lowest state in the main cell was tested by our DFT code's search for lower electronic states. A charged cell is corrected to a lone defect by our own form of the dielectric-slab correction (after Komsa and others, Phys. Rev. X 4, 031044), with r²SCAN+rVV10's static polarisabilities and the far atoms' potentials.", "lab_check_and_known_error": "This kind missed its lab check for levels, sites and ionisation energies, and passed it for the type of doping. The levels were measured by tunnelling in Mo and W dichalcogenides on substrates, while these sheets are free, and are themselves uncertain by 0.1 to 0.35 eV. With spin–orbit shifts added, HSE06's one-electron levels missed 21 measured depths by 0.30 eV on average (14% of the gap, against a mark of 10%), mostly by being shallower, and ordered 87% of clearly different pairs rightly. Its charge transition levels missed 12 by 0.29 eV (15%), the screened hybrid's by 0.27 (14%), and both ordered only 55% rightly. HSE06 had the measured type of doping in 24 of 26 cases, and the site, shape or spin in 10 of 14, some of them measured on thicker crystals, and two hosts' ionisation energies missed by 3% on average. Before doubtful measurements were set aside those were 25 of 29, 10 of 15 and, for three hosts, 6%. No formation energy was checked against a measurement. In r²SCAN+rVV10, and mostly in Mo and W dichalcogenides, a cell about twice as large moved formation energies and levels by 0.02 eV on average (under 1% of the mean energy or gap), though a shallow carrier's can move by 0.2. In that functional VASP repeated 49 formation energies to 0.02 eV on average (0.7% of their mean size), and 99 levels to under 0.01 eV (0.3% of the gap). In 59 cases from across this kind, a search with three times the starts found an HSE06 state that was over 0.1 eV lower (4% of a typical gap) at 10 of 195 charges, by up to 0.85 eV, though at none in a Mo or W dichalcogenide.", "definitions": "A defect counts as named while its guests stay near their sites and no other atom leaves its own by most of a bond. Other defects of the same atoms, such as swaps, weren't searched in full. Charge transition levels are thermodynamic, between the lowest shapes and spins found at each charge, and include the weakly screened energy of charging a sheet in vacuum. Of the band gaps, only the screened hybrid's and G₀W₀'s have that energy too, so a level just beyond another method's edge (a negative depth) can be inside a free sheet's gap. The screened hybrid's depths can be a few tenths of an eV too large, as its gap is mostly wider than G₀W₀'s and lacks spin–orbit coupling. A substrate or a dielectric would narrow the gap, and make donors and acceptors shallower. A carrier spreads over the cell if its mean weight on the outer half of the atoms is over 60% of that on all. A charge that is only such a carrier isn't counted, and a method that doesn't hold a charge has no value for its levels. A defect that is positive at mid-gap acts as a donor, and one that is negative as an acceptor, while a neutral one may still be a deep trap. There two charges are given where a level lies within 0.1 eV, and a neutral defect's spread carrier counts as given up. The screening length is 2π times the in-plane polarisability. One-electron levels are Kohn–Sham eigenvalues above that method's valence band, aligned by the far atoms with no charge correction. They're among the ten bands on either side of the last filled one, less those that spread over the cell. Without spin or spin–orbit coupling each holds two electrons. HSE06's solid reservoirs have r²SCAN+rVV10's cells, which are scaled to its own minimum unless they hold layers, chains or molecules. In a limit that is rich in one of the host's elements, the monolayer sets the other's, and no further compound is considered. A method in which the monolayer is unstable against its elements has no such limits. Heights count from the bent sheet, and nearest atoms are in Å from the defect's middle, with z along the normal. Moments are Hirshfeld's. A small v is a vacancy.", "notes": ["In HSE06 and r²SCAN+rVV10 neutral P_i is metastable, since the same atoms are lower as another defect, which is described at the end. No barrier between them was calculated, and no other neutral value is of that form.", "P_i(-2) has another spin within 0.05 eV in HSE06, so its spin is undecided.", "P_i(-2) has opposed moments in HSE06, which favours them, so it may be a broken-symmetry stand-in for the true spin state. Its largest moment is 0.9 μB there, and 0.8 in r²SCAN+rVV10.", "In r²SCAN+rVV10 the level to the charge +2 lies well inside the valence band, and isn't listed."], "host_values": {"lattice_constants_Å": {"HSE06": [3.512], "r²SCAN+rVV10": [3.54], "rev-vdW-DF2": [3.538]}, "bonds_in_HSE06_Å": {"Mo–Te": [2.7]}, "band_gap_eV": {"HSE06": 1.57, "screened hybrid": 1.9, "r²SCAN+rVV10": 1.17, "rev-vdW-DF2": 1.11, "r²SCAN+rVV10 with spin–orbit coupling": 1.04, "G₀W₀ from r²SCAN, on HSE06's structure": 1.67}, "valence_band_from_the_vacuum_eV": {"HSE06": -5.22, "screened hybrid": -5.4, "r²SCAN+rVV10": -5.08, "rev-vdW-DF2": -5.08, "r²SCAN+rVV10 with spin–orbit coupling": -4.95}, "static_screening_length_in_r²SCAN+rVV10_Å": 67.6, "carriers_trapped_by_the_perfect_sheet": {"about": "In the same cells and methods, the sheet with no defect was searched for a pair of holes or of electrons that traps itself, from joined atoms and broken bonds, and in HSE06 for a single carrier, from a few distortions. A positive depth means that they are lower trapped than in the band, and a negative one that the state is metastable. No barrier to trapping was calculated, and none of this was checked against a measurement.", "states": [{"carriers": "an electron", "structure_in_HSE06": "No bond is made or broken. The largest moment is 0.78 μB, on Mo.", "transition": "(0/-1)", "below_the_conduction_band_eV": {"HSE06": -0.06, "screened hybrid": 0.02}}, {"carriers": "two electrons", "structure_in_HSE06": "No bond is made or broken. The largest moment is 0.80 μB, on Mo.", "transition": "(0/-2)", "below_the_conduction_band_eV": {"HSE06": -0.33, "screened hybrid": -0.24}}]}, "formation_energy_eV_per_formula_unit": {"HSE06": -1.0, "r²SCAN+rVV10": -0.66, "rev-vdW-DF2": -0.53}}, "formation_energy_when_neutral_eV": {"caution": "Some of these results are doubtful; see the notes after them.", "from black P": {"HSE06": 1.28, "r²SCAN+rVV10": 1.48, "rev-vdW-DF2": 1.51}, "notes_on_the_results": {"caution": ["At the charge 0 the same atoms were 0.7 eV lower as another defect, in HSE06, which isn't counted."]}}, "energy_released_as_the_free_neutral_atom_joins_the_sheet_eV": {"HSE06": 2.06, "r²SCAN+rVV10": 2.07, "rev-vdW-DF2": 2.14}, "charge_with_the_Fermi_level_at_mid_gap": {"HSE06": "+1", "screened hybrid": "+1", "r²SCAN+rVV10": "+1", "rev-vdW-DF2": "+1"}, "charges_stable_within_the_gap": {"HSE06": [1, 0], "screened hybrid": [1, 0]}, "charge_transition_levels": [{"transition": "(+1/0)", "caution": "Some of these results are doubtful; see the notes after them.", "from_the_vacuum_eV": {"HSE06": -4.28, "screened hybrid": -4.22, "r²SCAN+rVV10": -4.27, "rev-vdW-DF2": -4.25, "r²SCAN+rVV10 with spin–orbit coupling": -4.26}, "above_the_valence_band_eV": {"HSE06": 0.94, "screened hybrid": 1.18, "r²SCAN+rVV10": 0.8, "rev-vdW-DF2": 0.83, "r²SCAN+rVV10 with spin–orbit coupling": 0.69}, "below_the_conduction_band_eV": {"HSE06": 0.63, "screened hybrid": 0.72, "r²SCAN+rVV10": 0.37, "rev-vdW-DF2": 0.28, "r²SCAN+rVV10 with spin–orbit coupling": 0.35}, "notes_on_the_results": {"caution": ["At the charge 0 the same atoms were 0.7 eV lower as another defect, in HSE06, which isn't counted."]}}, {"transition": "(0/-1)", "caution": "Some of these results are doubtful; see the notes after them.", "from_the_vacuum_eV": {"HSE06": -3.48, "screened hybrid": -3.48, "r²SCAN+rVV10": -3.75, "rev-vdW-DF2": -3.74, "r²SCAN+rVV10 with spin–orbit coupling": -3.74}, "above_the_valence_band_eV": {"HSE06": 1.74, "screened hybrid": 1.92, "r²SCAN+rVV10": 1.32, "rev-vdW-DF2": 1.34, "r²SCAN+rVV10 with spin–orbit coupling": 1.21}, "below_the_conduction_band_eV": {"HSE06": -0.17, "screened hybrid": -0.02, "r²SCAN+rVV10": -0.15, "rev-vdW-DF2": -0.23, "r²SCAN+rVV10 with spin–orbit coupling": -0.17}, "notes_on_the_results": {"caution": ["In HSE06 and the screened hybrid the perfect sheet's own level for trapped electrons is deeper than this one or within 0.2 eV of it, so in this step the defect holds them little better, if at all. At the charge -1 the carrier is lower when spread over the cell in HSE06, where a higher state that holds it is counted. At the charge 0 the same atoms were 0.7 eV lower as another defect, in HSE06, which isn't counted. In HSE06 the charge -1 is never the lowest (negative U)."]}}, {"transition": "(-1/-2)", "caution": "Some of these results are doubtful; see the notes after them.", "from_the_vacuum_eV": {"HSE06": -3.5, "screened hybrid": -3.38, "r²SCAN+rVV10": -3.2, "rev-vdW-DF2": -3.17, "r²SCAN+rVV10 with spin–orbit coupling": -3.19}, "above_the_valence_band_eV": {"HSE06": 1.72, "screened hybrid": 2.02, "r²SCAN+rVV10": 1.87, "rev-vdW-DF2": 1.91, "r²SCAN+rVV10 with spin–orbit coupling": 1.76}, "below_the_conduction_band_eV": {"HSE06": -0.15, "screened hybrid": -0.11, "r²SCAN+rVV10": -0.7, "rev-vdW-DF2": -0.8, "r²SCAN+rVV10 with spin–orbit coupling": -0.72}, "notes_on_the_results": {"caution": ["In HSE06 and the screened hybrid the perfect sheet's own level for trapped electrons is deeper than this one or within 0.2 eV of it, so in this step the defect holds them little better, if at all. At the charge -1 the carrier is lower when spread over the cell in HSE06, where a higher state that holds it is counted. In HSE06 the charge -1 is never the lowest (negative U)."]}}, {"transition": "(0/-2)", "caution": "Some of these results are doubtful; see the notes after them.", "from_the_vacuum_eV": {"HSE06": -3.49, "screened hybrid": -3.43, "r²SCAN+rVV10": -3.48, "rev-vdW-DF2": -3.46, "r²SCAN+rVV10 with spin–orbit coupling": -3.46}, "above_the_valence_band_eV": {"HSE06": 1.73, "screened hybrid": 1.97, "r²SCAN+rVV10": 1.6, "rev-vdW-DF2": 1.62, "r²SCAN+rVV10 with spin–orbit coupling": 1.48}, "below_the_conduction_band_eV": {"HSE06": -0.16, "screened hybrid": -0.06, "r²SCAN+rVV10": -0.42, "rev-vdW-DF2": -0.52, "r²SCAN+rVV10 with spin–orbit coupling": -0.45}, "notes_on_the_results": {"caution": ["In HSE06 and the screened hybrid the perfect sheet's own level for trapped electrons is deeper than this one or within 0.2 eV of it, so in this step the defect holds them little better, if at all. At the charge 0 the same atoms were 0.7 eV lower as another defect, in HSE06, which isn't counted."]}}], "agreement_of_the_methods": "HSE06, r²SCAN+rVV10 and rev-vdW-DF2 agree on the sign of the formation energy from the elements, and span 0.23 eV, or 15% of the largest. HSE06, screened hybrid, r²SCAN+rVV10 and rev-vdW-DF2 agree on its charge at mid-gap. From the vacuum, the 4 functionals' (+1/0) levels span 0.06 eV, or 4% of HSE06's gap. From the vacuum, the 4 functionals' (0/-1) levels span 0.27 eV, or 17% of HSE06's gap. From the vacuum, the 4 functionals' (-1/-2) levels span 0.33 eV, or 21% of HSE06's gap. From the vacuum, the 4 functionals' (0/-2) levels span 0.06 eV, or 4% of HSE06's gap.", "states": [{"charge": 1, "method": "HSE06", "net_spin_μB": 0, "structure": "One P lies in the sheet's middle plane, in a hollow, with 3 Mo at 2.30 Å and 6 Te at 2.76 Å.", "Bader_charges_e": ["P -0.41"], "one_electron_levels_in_the_gap_eV": {"HSE06": [], "r²SCAN+rVV10 with spin–orbit coupling": []}, "charge_correction_eV": 0.67, "nearest_atoms": ["P 0.00 0.00 -0.01", "Mo -1.99 -1.15 -0.01", "Mo 0.00 2.30 -0.01", "Mo 2.00 -1.15 -0.01", "Te -1.84 1.06 -1.77", "Te 0.00 -2.13 -1.77", "Te 1.84 1.06 -1.77", "Te -1.84 1.06 1.75", "Te 1.84 1.06 1.75", "Te 0.00 -2.12 1.75", "Mo 3.59 2.07 -0.01", "Mo -3.59 2.07 -0.01", "Mo 0.00 -4.14 -0.01"]}, {"charge": 0, "method": "HSE06", "net_spin_μB": 1, "structure": "One P lies in the sheet's middle plane, in a hollow, with 3 Mo at 2.31 Å and 6 Te at 2.76 (×4) and 2.77 (×2) Å.", "largest_moments_μB": ["Mo 0.84", "Mo 0.17", "Mo 0.17", "Mo 0.09", "Mo -0.08", "Mo -0.07", "Mo -0.06"], "Bader_charges_e": ["P -0.41"], "one_electron_levels_in_the_gap_eV": {"HSE06": ["0.57: up, filled, 72% on Mo, 28% on Te"], "r²SCAN+rVV10 with spin–orbit coupling": ["0.62: filled"]}, "nearest_atoms": ["P 0.00 0.00 -0.01", "Mo 2.04 -1.09 0.00", "Mo -2.01 -1.14 0.00", "Mo -0.03 2.31 0.00", "Te 0.01 -2.15 1.71", "Te 0.01 -2.15 -1.72", "Te 1.81 1.09 -1.77", "Te 1.81 1.09 1.77", "Te -1.85 1.06 -1.76", "Te -1.85 1.06 1.75", "Mo 3.57 2.09 0.00", "Mo -3.60 2.08 0.00"]}, {"charge": -1, "method": "HSE06", "net_spin_μB": 0, "structure": "One P lies in the sheet's middle plane, in a hollow, with 3 Mo at 2.31 Å and 6 Te at 2.77 Å. Of the host's atoms, these have drawn together: Mo–Mo from 3.51 to 3.13 Å.", "one_electron_levels_in_the_gap_eV": {"HSE06": ["0.90: filled, 75% on Mo, 25% on Te"], "r²SCAN+rVV10 with spin–orbit coupling": ["0.63 (×2): filled"]}, "charge_correction_eV": 0.6, "nearest_atoms": ["P 0.00 0.00 0.00", "Mo 2.05 -1.05 0.00", "Mo -2.02 -1.12 0.00", "Mo -0.03 2.32 0.00", "Te 1.81 1.11 -1.77", "Te 1.80 1.11 1.77", "Te -1.85 1.07 1.76", "Te -1.85 1.07 -1.76", "Te 0.01 -2.23 1.64", "Te 0.01 -2.23 -1.65", "Mo 3.56 2.12 0.00", "Mo -3.59 2.09 0.00"], "next_states_found": [{"higher_by_eV": {"HSE06": 0.6}, "net_spin_μB": 0, "structure": "One Mo lies in the sheet's middle plane, in a hollow, with 1 P at 2.60 Å, 2 Mo at 2.65 Å and 6 Te at 2.69 (×4) and 2.91 (×2) Å. One P lies 1.10 Å sideways from a site of Mo, with 3 Mo at 2.49 (×2) and 2.60 Å and 2 Te at 2.52 Å. From it, that site's other neighbours are 4 Te at 3.41 Å. Of the host's atoms, these have drawn together: Mo–Mo from 3.51 to 3.14 Å."}]}, {"charge": -2, "method": "HSE06", "net_spin_μB": 1, "structure": "One P lies in the sheet's middle plane, in a hollow, with 3 Mo at 2.32 Å and 6 Te at 2.77 Å.", "largest_moments_μB": ["Mo 0.88", "Mo -0.88", "Mo 0.79", "Mo 0.20", "Mo 0.19", "Mo -0.19", "Mo -0.17"], "Bader_charges_e": ["P -0.41"], "one_electron_levels_in_the_gap_eV": {"HSE06": ["0.13: up, filled, 71% on Mo, 29% on Te", "0.56: up, filled, 69% on Mo, 31% on Te", "0.65: up, filled, 74% on Mo, 25% on Te", "0.05: down, filled, 64% on Mo, 35% on Te", "0.18: down, filled, 71% on Mo, 29% on Te", "0.59: down, filled, 71% on Mo, 28% on Te"], "r²SCAN+rVV10 with spin–orbit coupling": ["0.63 (×2): filled", "0.69: filled"]}, "charge_correction_eV": 2.53, "nearest_atoms": ["P 0.00 0.00 -0.01", "Mo -0.09 2.32 -0.01", "Mo 2.06 -1.09 -0.01", "Mo -1.97 -1.24 -0.01", "Te 1.85 1.13 -1.73", "Te 0.05 -2.16 -1.74", "Te -1.90 1.04 -1.74", "Te 0.05 -2.16 1.72", "Te -1.89 1.04 1.72", "Te 1.85 1.12 1.72"], "next_states_found": [{"higher_by_eV": {"HSE06": 0.04}, "net_spin_μB": 3, "structure": "One P lies in the sheet's middle plane, in a hollow, with 3 Mo at 2.32 Å and 6 Te at 2.77 Å."}, {"higher_by_eV": {"HSE06": 0.14}, "net_spin_μB": 1, "structure": "One P lies in the sheet's middle plane, in a hollow, with 3 Mo at 2.32 Å and 6 Te at 2.75 (×2) and 2.77 (×4) Å. Its moments are opposed (a broken-symmetry state), so this isn't a true gap between multiplets."}]}], "lowest_neutral_shapes_of_the_search": [{"method": "r²SCAN+rVV10, roughly, in the small cell", "above_the_lowest_eV": 0.0, "net_spin_μB": 1, "structure": "One P lies in the sheet's middle plane, in a hollow, with 3 Mo at 2.32 Å and 6 Te at 2.76 (×2) and 2.78 (×4) Å."}, {"method": "r²SCAN+rVV10, roughly, in the small cell", "above_the_lowest_eV": 0.68, "net_spin_μB": 1, "structure": "One Mo lies in the sheet's middle plane, in a hollow, with 1 P at 2.64 Å, 2 Mo at 2.66 Å and 6 Te at 2.71 (×4) and 2.91 (×2) Å. One P lies 1.14 Å sideways from a site of Mo, with 3 Mo at 2.50, 2.53 and 2.64 Å and 2 Te at 2.52 Å. From it, that site's other neighbours are 4 Te at 3.42 (×2) and 3.44 (×2) Å. Of the host's atoms, these have drawn together: Mo–Mo from 3.54 to 3.13 Å."}, {"method": "r²SCAN+rVV10, roughly, in the small cell", "above_the_lowest_eV": 0.83, "net_spin_μB": 1, "structure": "One Mo lies in the sheet's middle plane, in a hollow, with 1 P at 2.50 Å, 2 Mo at 2.61 and 2.63 Å and 6 Te at 2.70 (×2), 2.74 (×2) and 2.88 (×2) Å. One P lies 1.22 Å sideways from a site of Mo, with 3 Mo at 2.50, 2.64 and 2.68 Å and 4 Te at 2.58 (×2) and 2.83 (×2) Å. From it, that site's other neighbours are 2 Te at 3.78 Å."}, {"method": "r²SCAN+rVV10, roughly, in the small cell", "above_the_lowest_eV": 1.41, "net_spin_μB": 1, "structure": "One P lies 0.08 Å from the sheet's middle plane, in a hollow, with 3 Mo at 2.26, 2.28 and 2.38 Å and 2 Te at 2.51 and 2.56 Å. Of the host's atoms, these have drawn apart: Mo–Te from 2.72 to 3.98 Å and Mo–Te from 2.72 to 4.09 Å. The sheet bends by 0.2 Å across the cell."}], "the_same_neutral_atoms_as_another_defect": {"lower_by_eV": {"HSE06": 0.67, "r²SCAN+rVV10": 0.93}, "method": "HSE06", "net_spin_μB": 1, "structure": "One Te lies 1.91 Å outwards and 0.15 Å sideways from a site of Te, with 1 P at 2.40 Å. From it, that site's other neighbours are 3 Mo at 4.22 (×2) and 4.30 Å. One P lies 0.49 Å inwards from a site of Te, with 1 Te at 2.40 Å and 3 Mo at 2.41 (×2) and 2.43 Å."}, "run_times": ["r²SCAN+rVV10 single point in our DFT code (36 atoms): 14 s on 4 vCPUs (AMD EPYC).", "r²SCAN+rVV10 rough relaxations of the search, up to eight in turn, in our DFT code, 15 runs (37 atoms): 84 to 3,090 s each on 4 vCPUs (AMD EPYC 9755).", "relaxations with a learned potential, and not DFT (37 atoms): 9 s on one shared H100.", "r²SCAN+rVV10 single point in our DFT code, 6 runs (108 to 109 atoms): 43 to 307 s each on 16 vCPUs (AMD EPYC, AMD EPYC 9755).", "r²SCAN+rVV10 relaxation in our DFT code, 14 runs (109 atoms): 156 to 1,344 s each on 16 vCPUs (AMD EPYC 9755, Intel Xeon 6975P-C, Intel Xeon Platinum 8488C).", "HSE06 single point in our DFT code (108 atoms): 14 s on one H100.", "HSE06 relaxation in our DFT code, 16 runs (109 atoms): 13 to 55 s each on one H100.", "r²SCAN+rVV10 search for a lower electronic state in our DFT code, 5 runs (109 atoms): 764 to 2,588 s each on 16 vCPUs (AMD EPYC 9755, Intel Xeon 6975P-C).", "HSE06 search for a lower electronic state in our DFT code, 5 runs (109 atoms): 56 to 145 s each on one H100.", "screened hybrid single point in our DFT code (108 atoms): 31 s on one H200.", "screened hybrid single point with a search for a lower electronic state in our DFT code, 4 runs (109 atoms): 50 to 163 s each on one H100.", "rev-vdW-DF2 single point in our DFT code (108 atoms): 26 s on 16 vCPUs (AMD EPYC).", "rev-vdW-DF2 relaxation with a search for a lower electronic state in our DFT code, 4 runs (109 atoms): 137 to 551 s each on 16 vCPUs (AMD EPYC 9755, Intel Xeon 6975P-C).", "r²SCAN+rVV10 spin–orbit single point in our DFT code (108 atoms): 15 s on one H200.", "r²SCAN+rVV10 spin–orbit single point with a search for a lower electronic state in our DFT code, 4 runs (109 atoms): 23 to 74 s each on one H100."]}